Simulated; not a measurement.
{"formula": "YSF", "space_group": "P4/nmm", "property": "point defect", "of": {"defect": "F vacancy"}, "method": {"name": "DD-RSH-CAM supercell at one k-point, with the atoms held where r²SCAN left them after a search in PBEsol, and corrected for its size", "program": "VASP 6.6.1, with our DFT code for the band gap and the permittivities, our DFT code for the step to the valence-band top, and pydefect 0.10.1 for the correction", "known_error": "Seven anion vacancies' levels were 0.2 eV from measured ones on average. Any check of this hybrid's levels against measurement, here or in the notes, used r²SCAN's step from the supercell's highest filled level to the valence-band top. None was repeated with the hybrid's own step, which is used here. That step is calculated in our DFT code, and is taken to be the same in VASP."}, "notes": ["Charges from +1 to −1 were calculated, in a supercell of 48 atoms whose images lie 10.2 Å apart. There, at one mean-value k-point, away from Γ, VASP relaxed five defect structures with PBEsol, and then, with r²SCAN, the best at each charge that the defect held. A relaxation stops, often at its first step in the second functional, once it is predicted to gain under 4 meV more in the first or 8 meV in the second, and that gain is counted. One that runs out of steps may have up to 50 meV left. The size correction (after Kumagai and Oba) uses a static permittivity of 14.4 to 16.1 by axis.", "In our tests on seven alkali halides, DD-RSH-CAM's gap was within 0.45 eV of the measured one in five, and 0.8 and 1.3 eV too wide in the two fluorides. So this gap may be too wide, and levels may lie nearer one edge or both than is given.", "The remaining notes are on the crystal's structure and ground state.", "The gap in r²SCAN is typically 20 to 30% too narrow, by our tests."], "caution": "Some of these results are doubtful; see the notes after them.", "values": {"host_band_gap_eV": 2.77, "stable_charges": [1, 0], "transition_levels": [{"charges": "+1/0", "above_valence_band_eV": null, "below_conduction_band_eV": null}]}, "structure": {"origin_choice": 2, "cell": {"a": 3.777, "c": 6.822}, "sites": [["Y", "2c", 0.25, 0.25, 0.227], ["S", "2c", 0.25, 0.25, 0.6457], ["F", "2a", 0.75, 0.25, 0]], "relaxed_in": "r²SCAN", "starting_structure": "a calculated one from the Materials Project"}, "ground_state": {"method": "r²SCAN", "program": "our DFT code", "energy_above_hull_meV_per_atom": 0, "magnetic_order": "none"}, "notes_on_the_results": {"notes": ["VASP then ran DD-RSH-CAM on three of the defect's structures and on the perfect cell, with the atoms held. Those are the states that were stable in r²SCAN or might become so, and the hybrid hasn't tested any other charge. The valence-band top is the perfect cell's highest level, moved by DD-RSH-CAM's own step from its k-point to the true top, and the gap of 2.8 eV is DD-RSH-CAM's by our DFT code. The step from the perfect cell's highest filled level to the valence-band top is 0.24 eV, by two DD-RSH-CAM runs in our DFT code on r²SCAN's structures: the perfect supercell at its one k-point, and the crystal's own cell on a k-mesh. Having only one k-point shifts that level, usually downwards through the exact exchange, and counting the step from it cancels that error. DD-RSH-CAM's share of exact exchange falls from 100% at short range to 19% at long range, which is the inverse of the crystal's electronic permittivity, and is half way between at 0.3 Å.", "A carrier that is widely spread in r²SCAN isn't shown to be localised in the hybrid. In so small a cell its exchange with itself and the size correction then make its level too deep, so that isn't settled.", "As the Fermi level rises through the gap, the defect's charge goes from +1 to 0. (+1/0) isn't settled, and came out 2.60 eV above the valence-band top and 0.17 eV below the conduction-band bottom. No negative state was found to be stable in the gap (though the crossing (0/−1) lies only 0.33 eV inside the conduction band).", "Counting from the valence-band top, the study from r²SCAN's energies, in HSE06's gap of 2.3 eV, has (+1/0) shallow, about 0.023 eV from the conduction-band bottom by a hydrogen-like model.", "At a charge of +1, its 4 nearest Y (at first 2.44 Å away) move about 0.15 Å outwards, and its 4 nearest F (at first 2.67 Å away) move about 0.05 Å inwards. At a charge of 0, with one unpaired electron and 80% of the atoms' spin on four Y, its 4 nearest Y (at first 2.44 Å away) move about 0.05 Å outwards, and its 4 nearest F (at first 2.67 Å away) move by under 0.05 Å on average.", "The remaining notes are on the crystal's structure and ground state.", "Only estimates put some other structures of this formula higher, so one may still be lower. They rest partly on a stored DFT result in our DFT code's r²SCAN, and partly on a structure that a learned potential relaxed, and DFT didn't."]}, "run_times": {"this_property": ["Our DFT code, r²SCAN DFPT permittivity and Born charges with their ground state (6 atoms, 150 k-points, further k-points of its own for the field's response): 16 s on 4 vCPUs (AMD EPYC).", "Our DFT code, RPA@r²SCAN dielectric matrix at one q-point with its ground state (6 atoms, 4 k-points, 873 empty bands, 150 eV screening cutoff): 11 s on 4 vCPUs (AMD EPYC).", "Our DFT code, DD-RSH-CAM single point (6 atoms, 108 k-points): 12 s on 16 vCPUs (AMD EPYC).", "Our DFT code, r²SCAN single point (6 atoms, 100 k-points): 4 s on 4 vCPUs (AMD EPYC).", "Our DFT code, HSE06 single point (6 atoms, 108 k-points): 10 s on 16 vCPUs (AMD EPYC).", "Our DFT code, r²SCAN single point with band energies (6 atoms, 216 k-points, bands at 4 k-points): 6 s on 4 vCPUs (AMD EPYC).", "Our DFT code, r²SCAN DFPT Γ-point phonons, permittivity and Born charges with their ground state (6 atoms, 150 k-points, further k-points of its own for the field's response): 30 s on 4 vCPUs (AMD EPYC).", "pydefect, finite-size charge corrections, 7 runs: 2 to 3 s each on 4 vCPUs (AMD EPYC), summing to 15 s.", "Our DFT code, DD-RSH-CAM single point of the perfect supercell for the step to the valence-band top (48 atoms, 1 k-point): 62 s on 16 vCPUs (Intel Xeon).", "Our DFT code, DD-RSH-CAM single point with band edges for the step to the valence-band top (6 atoms, 196 k-points): 57 s on 16 vCPUs (Intel Xeon).", "Its runs, timed or not, include those on the perfect crystal, and the semilocal search for the defect's structures."]}}